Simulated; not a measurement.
{"formula": "Sc4In2O9", "space_group": "P-3c1", "property": "point defect", "of": {"defect": "interstitial Sc"}, "method": {"name": "DD-RSH-CAM supercell at one k-point, with the atoms held where r²SCAN left them after a search in PBEsol, and corrected for its size", "program": "VASP 6.6.1, with our DFT code for the band gap and the permittivities, and pydefect 0.10.1 for the correction"}, "notes": ["Charges from +3 to +1 were calculated, in a supercell of 120 atoms whose images lie 10.8 Å apart. There, at one mean-value k-point, away from Γ, VASP relaxed seven defect structures with PBEsol, and then, with r²SCAN, the best at each charge that the defect held. A relaxation stops, often at its first step in the second functional, once it is predicted to gain under 4 meV more in the first or 8 meV in the second, and that gain is counted. One that runs out of steps may have up to 50 meV left. The size correction (after Kumagai and Oba) uses a static permittivity of 15.8 to 17.3 by axis.", "VASP then ran DD-RSH-CAM on three of the defect's structures and on the perfect cell, with the atoms held. Those are the states that were stable in r²SCAN or might become so, with any other spin that lay lowest in PBEsol but that neither of the two could hold, and the hybrid hasn't tested any other charge. The valence-band top is the perfect cell's highest level, moved by r²SCAN's step from its k-point to the true top, and the gap of 6.5 eV is DD-RSH-CAM's by our DFT code. DD-RSH-CAM's share of exact exchange falls from 100% at short range to 23% at long range, which is the inverse of the crystal's electronic permittivity, and is half way between at 0.3 Å.", "Where Sc has a partly filled d or f shell, its levels are less sure, since its structures and spins come from semilocal functionals, and a hybrid too can misplace such a shell.", "Each charge's spin was chosen at a k-point that splits degenerate levels, and in PBEsol unless another came close there, so a higher one may be the true one. Only its likeliest places were calculated, so a lower one may have been missed. Only the nearest neighbours are listed, so longer bonds may be left out.", "In our tests on nine oxides of Zn, Cd or main-group metals, DD-RSH-CAM's gap was always wider than the measured one, by 0.7 eV on average. So this gap may be too wide, and levels may lie nearer one edge or both than is given.", "The remaining notes are on the crystal's structure and ground state.", "The gap in r²SCAN is typically 20 to 30% too narrow, by our tests."], "caution": "Some of these results are doubtful; see the notes after them.", "structure": {"cell": {"a": 5.382, "c": 14.412}, "sites": [["Sc", "4d", "1/3", "2/3", 0.022], ["Sc", "4d", "1/3", "2/3", 0.3116], ["In", "4c", 0, 0, 0.1426], ["O", "6f", 0.3069, 0, 0.25], ["O", "12g", 0.0339, 0.3764, 0.9177]], "relaxed_in": "r²SCAN", "starting_structure": "a calculated one from the Alexandria database"}, "values": {"host_band_gap_eV": 6.51, "stable_charges": [3, 2, 1, 0], "further_charges_may_be_stable": true, "transition_levels": [{"charges": "+3/+2", "above_valence_band_eV": 4.89, "below_conduction_band_eV": 1.61}, {"charges": "+2/+1", "above_valence_band_eV": 6.03, "below_conduction_band_eV": 0.48}, {"charges": "+1/0", "above_valence_band_eV": null, "below_conduction_band_eV": null}]}, "ground_state": {"method": "r²SCAN", "program": "our DFT code", "energy_above_hull_meV_per_atom": 45, "magnetic_order": "none"}, "notes_on_the_results": {"notes": ["As the Fermi level rises through the gap, the defect's charge goes from +3 to +2, then +1, then 0. (+3/+2) lies 4.89 eV above the valence-band top and 1.61 eV below the conduction-band bottom. (+2/+1) lies 6.03 eV above the valence-band top and 0.48 eV below the conduction-band bottom. (+1/0) isn't settled: at a charge of 0, its electron might trap itself in so polar a crystal, and no distortion that would trap it was calculated. It isn't known whether the defect can turn negative.", "Counting from the valence-band top, the study from r²SCAN's energies, in HSE06's gap of 5.4 eV, has (+3/+2) at 3.79 eV; (+2/+1) at 4.60 eV; (+1/0) not settled. That puts (+3/+2) 1.64 eV and (+2/+1) 0.83 eV below HSE06's conduction-band bottom.", "At a charge of +3, it has 6 O at 2.09 Å. At a charge of +2, with one unpaired electron and 55% of the atoms' spin on one Sc, it has 6 O at 2.14 Å and 2 Sc at 2.51 Å. At a charge of +1, it has 6 O at 2.16 Å and 2 Sc at 2.47 Å."], "on_the_method": {"known_error": "This sort of defect wasn't checked systematically, but donors' levels deeper than 0.1 eV were 0.4 eV from measured ones on average, and anion vacancies' 0.2 eV."}}, "run_times": {"this_property": ["Our DFT code, r²SCAN DFPT permittivity and Born charges with their ground state (30 atoms, 36 k-points, further k-points of its own for the field's response): 4 s on one H100 GPU.", "Our DFT code, RPA@r²SCAN dielectric matrix at one q-point with its ground state (30 atoms, 4 k-points, 1,508 empty bands, 150 eV screening cutoff): 43 s on 16 vCPUs (AMD EPYC).", "Our DFT code, DD-RSH-CAM single point (30 atoms, 36 k-points): 98 s on 16 vCPUs (AMD EPYC).", "Our DFT code, r²SCAN single point (30 atoms, 36 k-points): 14 s on 4 vCPUs (Intel Xeon).", "Our DFT code, HSE06 single point (30 atoms, 36 k-points): 87 s on 16 vCPUs (AMD EPYC).", "Our DFT code, r²SCAN single point with band energies (30 atoms, 72 k-points, bands at 4 k-points): 19 s on 4 vCPUs (AMD EPYC).", "Our DFT code, r²SCAN DFPT Γ-point phonons, permittivity and Born charges with their ground state (30 atoms, 36 k-points, further k-points of its own for the field's response): 64 s on 16 vCPUs (AMD EPYC).", "pydefect, finite-size charge corrections, 13 runs: 2 to 3 s each on 4 vCPUs, summing to 30 s.", "Its runs, timed or not, include those on the perfect crystal, and the semilocal search for the defect's structures."]}}